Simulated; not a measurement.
{"material": "amorphous SiO₂/largely crystalline HfO₂ with an oxide layer of 50% B and 50% V", "family": "dipole layers between amorphous silica and largely crystalline hafnia", "design": {"dopant": "B", "codopant": "V", "share": 50}, "added_cations_1e14_per_cm2": {"B": 3.63, "V": 3.63}, "method": "Learned potentials made this structure. NEP89 quenched the two films, and PET-MAD relaxed them, and then, with every mass set to 25 u, melted the middle of the stack at 5000 K, held it at 3200 K for 4.5 ps, cooled it to 1400 K in 9 ps and then to 100 K, and relaxed it. r²SCAN at 500 eV (PAW, Γ point, dipole correction) then relaxed it for up to 12 steps, towards 0.12 eV/Å. Atoms tagged 0 stayed where the potentials put them, and those tagged 2 moved as one body. The undoped stacks' and crystalline oxides' values were calculated beforehand in the DFT code, with the same PAW files. A threshold shift is the vacuum step of a blank, which is the same stack with a layer of HfO₂, less this stack's.", "check_against_measurements": "This method missed its check: for six elements, differences between mean shifts were 0.32 V off, where 0.25 was allowed and predicting no change gives 0.44. That supports a large change's direction, and not its size. The other quantities are unchecked. No measured shift was compared for B. No measured shift was compared for V.", "limits": "There is no silicon channel, gate metal or fixed charge, and the layer was put at the interface by hand. The potentials have no explicit long-range electrostatics. PET-MAD's energies favour large dipoles more than r²SCAN's do, so it probably exaggerates differences between layers. The slab's free faces can set its gap. The melt's height is fixed by an assumed volume for each oxide, which the added thickness mostly repeats.", "note": "This is one small glass. Its step scatters from glass to glass by 0.6 to 1.2 V, depending on the layer, so only the mean of many is a prediction. A state's shares are as the DFT code divides it among the atoms, and another division would give other shares.", "zero_of_the_shifts": "The blank only adds HfO₂ to HfO₂, which should shift nothing, yet its vacuum step lies 0.26 ± 0.05 V from that of the stack with no layer, for an unknown cause. So the zero of these shifts is unsure by about that much, and those from the blank were mostly more negative than the measured ones. This layer's mean shift is negative from the blank and positive from the stack with no layer, so the calculation doesn't show which way it moves a threshold.", "threshold_shift_of_all_cells_V": {"mean": -0.164, "standard_error": 0.074, "cells": 119, "mean_from_the_stack_with_no_layer": 0.111}, "r2SCAN": {"vacuum_step_hafnia_less_silica_eV": -1.101, "slab_gap_eV": 2.045, "highest_filled_state_shares": {"O": 0.95, "Si": 0.0, "Hf": 0.05, "B": 0.0, "V": 0.0}, "lowest_empty_state_shares": {"O": 0.26, "Si": 0.0, "Hf": 0.04, "B": 0.0, "V": 0.7}, "threshold_shift_V": -0.295, "largest_force_left_eV_per_angstrom": 0.071, "dopants": {"B": {"effective_coordination_number": 2.69, "oxygen_bond_angstrom": 1.342, "share_of_its_oxygens_on_Si": 0.18, "share_of_its_oxygens_on_Hf": 0.73}, "V": {"effective_coordination_number": 3.98, "oxygen_bond_angstrom": 1.725, "share_of_its_oxygens_on_Si": 0.12, "share_of_its_oxygens_on_Hf": 0.75}}, "Si_O_Si_bridges": 46, "oxygens_on_one_Si": 4, "O_O_bonds": 0}, "structure_from_the_learned_potentials": {"cell_angstrom": [10.5, 10.5, 29.0], "elements": "O O Si O Si O O O O O Si Si O O O O O O O Si O O Si O O O O O Si O O O O Si O Si O Si O O Si O O O Si O O O Si O Si Si Si Si Si O O O O O O O O O Si Si Si Si O Si O Si O O O Hf O O O O O O O Hf Hf O O O O O Hf Hf O O O O O O Hf Hf O O Hf O Hf O O Hf Hf O Hf Hf O O Hf O Hf O O Hf O O O O O O Hf O Hf O O Hf O O O Hf O Hf Hf O O Hf Hf O O B O O O B O O O V B O V B O O O O V O O O O V", "tags": "111011001000011111000100110010101011101010011011010000000011000001111111212212121112222111212211112111111221122112221222212122221122111211222112111111111111111111111111", "positions_angstrom": [[2.668, 4.072, 11.928], [10.408, 3.97, 9.362], [2.224, 0.556, 9.29], [2.556, 7.418, 8.529], [1.945, 2.797, 12.603], [10.033, 5.281, 18.021], [2.048, 0.667, 7.702], [3.734, 3.728, 5.769], [1.618, 9.592, 9.65], [0.396, 8.59, 7.485], [4.088, 7.032, 8.179], [5.14, 9.681, 6.65], [4.251, 5.845, 7.091], [2.772, 1.44, 12.264], [5.127, 0.054, 12.003], [7.534, 3.735, 12.09], [0.113, 7.455, 9.783], [0.76, 5.935, 11.712], [7.866, 5.01, 7.38], [4.957, 4.532, 6.453], [5.914, 10.472, 7.851], [8.302, 10.438, 8.977], [1.022, 4.642, 8.342], [4.654, 8.32, 7.389], [6.972, 1.537, 10.579], [6.306, 9.074, 10.016], [7.579, 8.41, 7.68], [7.849, 2.363, 8.119], [0.197, 2.686, 10.349], [9.134, 9.117, 5.608], [0.459, 2.887, 11.939], [1.551, 3.405, 7.43], [7.129, 4.315, 9.696], [1.189, 8.236, 8.833], [7.502, 9.287, 12.268], [10.034, 6.863, 11.189], [5.145, 8.038, 11.988], [7.139, 3.821, 8.199], [3.325, 6.426, 11.437], [9.204, 5.132, 5.237], [2.167, 5.376, 11.12], [6.347, 9.361, 5.574], [3.873, 10.435, 5.977], [2.104, 5.092, 9.493], [6.038, 9.297, 11.591], [7.524, 7.031, 5.493], [6.053, 5.74, 11.536], [1.452, 1.851, 9.829], [2.306, 0.413, 6.119], [3.716, 0.751, 9.924], [7.704, 5.474, 5.831], [7.001, 9.549, 8.675], [0.225, 5.644, 5.624], [2.143, 3.384, 5.889], [7.676, 8.526, 6.055], [5.615, 3.677, 7.67], [6.231, 4.824, 5.424], [2.024, 1.841, 5.385], [4.951, 6.757, 9.491], [9.417, 1.779, 10.281], [0.423, 7.21, 5.168], [0.58, 5.734, 7.218], [1.295, 9.807, 5.453], [1.266, 4.502, 5.06], [0.193, 8.676, 5.893], [4.862, 6.722, 11.115], [7.402, 5.009, 11.102], [8.119, 1.452, 9.445], [8.696, 5.957, 11.023], [6.627, 2.4, 11.919], [5.025, 2.574, 11.691], [4.146, 1.211, 11.437], [9.205, 6.862, 22.106], [0.893, 7.739, 17.091], [7.456, 9.615, 23.879], [5.708, 8.326, 23.5], [3.592, 4.728, 15.667], [2.21, 4.342, 21.916], [4.044, 5.442, 20.347], [3.96, 1.932, 23.938], [1.448, 9.965, 17.801], [7.553, 0.28, 20.241], [2.708, 5.63, 18.055], [9.212, 3.084, 23.504], [0.457, 0.498, 22.405], [5.714, 4.334, 21.919], [0.461, 1.932, 23.933], [5.662, 6.954, 16.447], [6.08, 0.062, 18.139], [9.182, 0.222, 14.038], [9.206, 8.327, 23.498], [6.968, 6.697, 18.226], [3.953, 9.617, 23.874], [7.457, 7.175, 23.926], [4.072, 0.124, 20.179], [7.723, 5.292, 16.871], [0.384, 0.244, 20.246], [0.16, 2.792, 19.822], [7.457, 5.743, 22.399], [7.469, 6.53, 15.203], [7.439, 5.5, 19.994], [1.898, 2.864, 14.21], [5.786, 3.993, 19.835], [0.343, 8.27, 19.699], [0.975, 6.564, 18.699], [3.955, 7.177, 23.925], [3.957, 4.372, 23.871], [0.451, 1.583, 18.346], [8.822, 9.495, 15.835], [0.453, 9.618, 23.87], [3.956, 5.746, 22.399], [9.345, 4.203, 19.687], [9.232, 0.105, 18.117], [7.462, 1.93, 23.94], [3.958, 0.498, 22.412], [0.459, 4.373, 23.867], [7.548, 1.442, 18.214], [5.711, 9.585, 21.921], [2.208, 6.865, 22.102], [5.712, 3.081, 23.506], [2.21, 1.613, 22.117], [0.962, 4.83, 15.675], [5.707, 6.859, 22.109], [5.276, 7.726, 18.945], [2.205, 9.588, 21.916], [9.21, 4.338, 21.916], [2.21, 3.084, 23.502], [5.711, 1.61, 22.124], [2.038, 9.631, 19.732], [8.268, 8.253, 14.227], [9.208, 1.613, 22.12], [7.459, 0.496, 22.412], [2.436, 1.257, 19.1], [0.256, 5.596, 20.332], [1.386, 2.706, 16.96], [2.206, 8.329, 23.495], [9.166, 2.795, 14.898], [5.951, 9.497, 19.721], [0.457, 5.748, 22.394], [7.462, 4.371, 23.874], [9.202, 9.588, 21.919], [9.236, 9.449, 19.846], [9.485, 4.374, 16.226], [0.458, 7.177, 23.921], [6.938, 1.661, 13.333], [3.681, 1.403, 19.559], [5.87, 5.865, 14.177], [6.142, 2.678, 17.216], [5.381, 5.279, 18.339], [8.469, 8.537, 12.867], [7.716, 0.737, 16.037], [0.237, 9.619, 15.848], [3.882, 2.214, 16.199], [3.948, 6.366, 18.944], [4.995, 2.443, 16.694], [4.483, 2.473, 19.603], [2.164, 3.67, 15.73], [0.911, 9.065, 16.895], [7.666, 8.255, 19.477], [7.47, 2.93, 19.645], [9.561, 8.042, 12.21], [2.819, 7.737, 19.393], [8.229, 1.478, 14.511], [9.188, 2.739, 17.672], [3.589, 7.324, 14.686], [8.976, 5.475, 14.656], [8.066, 7.916, 16.795], [4.55, 6.209, 15.265]]}, "structure_after_r2SCAN": {"cell_angstrom": [10.5, 10.5, 29.0], "elements": "O O Si O Si O O O O O Si Si O O O O O O O Si O O Si O O O O O Si O O O O Si O Si O Si O O Si O O O Si O O O Si O Si Si Si Si Si O O O O O O O O O Si Si Si Si O Si O Si O O O Hf O O O O O O O Hf Hf O O O O O Hf Hf O O O O O O Hf Hf O O Hf O Hf O O Hf Hf O Hf Hf O O Hf O Hf O O Hf O O O O O O Hf O Hf O O Hf O O O Hf O Hf Hf O O Hf Hf O O B O O O B O O O V B O V B O O O O V O O O O V", "tags": "111011001000011111000100110010101011101010011011010000000011000001111111212212121112222111212211112111111221122112221222212122221122111211222112111111111111111111111111", "positions_angstrom": [[2.667, 4.043, 11.898], [10.412, 3.976, 9.373], [2.203, 0.558, 9.294], [2.556, 7.418, 8.529], [1.956, 2.779, 12.608], [10.169, 5.146, 18.132], [2.048, 0.667, 7.702], [3.734, 3.728, 5.769], [1.62, 9.585, 9.654], [0.396, 8.59, 7.485], [4.088, 7.032, 8.179], [5.14, 9.681, 6.65], [4.251, 5.845, 7.091], [2.746, 1.403, 12.26], [5.095, 0.001, 11.991], [7.523, 3.694, 12.102], [0.11, 7.446, 9.784], [0.754, 5.915, 11.703], [7.866, 5.01, 7.38], [4.957, 4.532, 6.453], [5.914, 10.472, 7.851], [8.297, 10.452, 8.986], [1.022, 4.642, 8.342], [4.654, 8.32, 7.389], [6.918, 1.52, 10.575], [6.342, 9.063, 10.032], [7.579, 8.41, 7.68], [7.849, 2.363, 8.119], [0.164, 2.692, 10.377], [9.134, 9.117, 5.608], [0.457, 2.874, 11.971], [1.551, 3.405, 7.43], [7.144, 4.304, 9.697], [1.189, 8.236, 8.833], [7.476, 9.246, 12.352], [10.025, 6.844, 11.187], [5.164, 7.992, 11.987], [7.139, 3.821, 8.199], [3.321, 6.409, 11.436], [9.204, 5.132, 5.237], [2.164, 5.361, 11.113], [6.347, 9.361, 5.574], [3.873, 10.435, 5.977], [2.111, 5.091, 9.484], [6.044, 9.263, 11.607], [7.524, 7.031, 5.493], [6.021, 5.676, 11.536], [1.374, 1.813, 9.829], [2.306, 0.413, 6.119], [3.694, 0.784, 9.922], [7.704, 5.474, 5.831], [7.001, 9.549, 8.675], [0.225, 5.644, 5.624], [2.143, 3.384, 5.889], [7.676, 8.526, 6.055], [5.615, 3.677, 7.67], [6.231, 4.824, 5.424], [2.024, 1.841, 5.385], [4.954, 6.75, 9.489], [9.339, 1.849, 10.347], [0.423, 7.21, 5.168], [0.58, 5.734, 7.218], [1.295, 9.807, 5.453], [1.266, 4.502, 5.06], [0.193, 8.676, 5.893], [4.859, 6.688, 11.111], [7.392, 4.971, 11.118], [8.089, 1.462, 9.461], [8.682, 5.931, 11.056], [6.624, 2.351, 11.955], [5.016, 2.529, 11.766], [4.132, 1.183, 11.451], [9.42, 6.657, 22.204], [1.151, 7.572, 17.159], [7.671, 9.41, 23.978], [5.924, 8.121, 23.598], [3.77, 4.574, 15.734], [2.425, 4.137, 22.015], [4.261, 5.263, 20.442], [4.175, 1.727, 24.037], [1.593, 9.807, 17.879], [7.758, 0.096, 20.346], [2.902, 5.437, 18.156], [9.427, 2.878, 23.602], [0.672, 0.293, 22.504], [5.929, 4.129, 22.018], [0.676, 1.727, 24.031], [5.815, 6.802, 16.49], [6.275, -0.098, 18.252], [9.251, 0.148, 14.11], [9.422, 8.121, 23.597], [7.151, 6.544, 18.304], [4.168, 9.411, 23.972], [7.672, 6.969, 24.025], [4.277, -0.064, 20.278], [7.884, 5.154, 16.932], [0.576, 0.064, 20.337], [0.375, 2.625, 19.854], [7.672, 5.538, 22.498], [7.665, 6.412, 15.264], [7.624, 5.324, 20.071], [1.997, 2.851, 14.221], [5.99, 3.82, 19.914], [0.532, 8.092, 19.755], [1.165, 6.386, 18.761], [4.17, 6.971, 24.024], [4.173, 4.166, 23.97], [0.656, 1.402, 18.388], [8.917, 9.406, 15.912], [0.668, 9.412, 23.969], [4.171, 5.54, 22.498], [9.56, 4.035, 19.804], [9.385, -0.067, 18.185], [7.677, 1.725, 24.039], [4.173, 0.293, 22.51], [0.674, 4.168, 23.966], [7.737, 1.294, 18.336], [5.926, 9.38, 22.02], [2.423, 6.659, 22.2], [5.927, 2.875, 23.605], [2.426, 1.407, 22.216], [1.147, 4.698, 15.868], [5.922, 6.653, 22.208], [5.46, 7.566, 19.024], [2.42, 9.383, 22.014], [9.425, 4.132, 22.015], [2.426, 2.879, 23.6], [5.926, 1.404, 22.223], [2.222, 9.453, 19.807], [8.33, 8.189, 14.271], [9.423, 1.408, 22.218], [7.674, 0.29, 22.511], [2.639, 1.062, 19.186], [0.489, 5.411, 20.424], [1.588, 2.47, 16.972], [2.422, 8.123, 23.594], [9.162, 2.721, 14.948], [6.145, 9.324, 19.817], [0.672, 5.542, 22.493], [7.677, 4.166, 23.973], [9.417, 9.382, 22.018], [9.431, 9.283, 19.935], [9.631, 4.241, 16.323], [0.673, 6.972, 24.02], [6.982, 1.577, 13.347], [3.877, 1.216, 19.674], [6.108, 5.661, 14.242], [6.269, 2.57, 17.461], [5.565, 5.129, 18.416], [8.474, 8.5, 12.91], [7.787, 0.652, 16.102], [0.327, 9.434, 15.951], [4.101, 2.083, 16.26], [4.144, 6.184, 19.036], [5.169, 2.313, 16.843], [4.668, 2.294, 19.758], [2.339, 3.535, 15.795], [1.065, 8.897, 16.971], [7.867, 8.082, 19.556], [7.686, 2.756, 19.776], [9.548, 8.023, 12.207], [3.011, 7.555, 19.486], [8.258, 1.387, 14.557], [9.369, 2.564, 17.726], [3.827, 7.13, 14.644], [9.22, 5.405, 14.774], [8.203, 7.798, 16.853], [4.759, 6.033, 15.293]]}, "run_times": ["melt and quench of 2 cells with the learned potential PET-MAD, 64 runs (168 atoms): 3,073 to 8,856 s each on 4 vCPUs (AMD EPYC, Intel Xeon).", "r²SCAN relaxation, 128 runs (168 atoms): 133 to 904 s each on 16 vCPUs (AMD EPYC, Intel Xeon).", "HSE06 single point, 4 runs (168 atoms): 426 to 1,150 s each on 16 vCPUs (AMD EPYC, Intel Xeon)."]}